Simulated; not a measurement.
{"formula": "In2Ga3As3S3", "space_group": "Pmm2", "property": "Seebeck coefficient against doping and temperature", "of": {"carriers": "holes"}, "method": {"name": "Boltzmann equation at a constant relaxation time, on r²SCAN's bands with spin–orbit coupling and without rVV10", "program": "The DFT code and BoltzTraP2 26.3.1", "known_error": "In our only tests with gaps over 1 eV in r²SCAN, on three oxides and TiCoSb, whose gaps reach 2.2 eV, it fell short of all 14 measured coefficients, typically by a third. Our checks add no k-points between the lines that a note describes, so a value can occasionally be off by several times what they show, above all where many bands cross near an edge, as in a supercell."}, "notes": ["Each mass is that of one parabolic band with as many holes and the same conductivity or Seebeck coefficient.", "While one sign of carrier conducts, the coefficient depends on how the relaxation time changes with energy, and not on its length. The second set of values has scattering in proportion to the density of states, which in doped crystals missed measurements by more, nearly always falling short, and sometimes had the wrong sign.", "The highest power factor is sought among the dopings of 10¹⁷ to 10²¹ per cm³ that give the coefficient the carriers' own sign, and leave the Fermi level within 0.5 eV of the gap.", "Doping only moves the Fermi level in the static crystal's bands, which is crude at 10²¹ per cm³. Phonon drag and polarons are left out, and whether the crystal can be so doped or so heated isn't calculated.", "The remaining notes are on the crystal's structure and ground state.", "The gap in r²SCAN+rVV10 is typically 20 to 30% too narrow, by our tests."], "caution": "Some of these results are doubtful; see the notes after them.", "structure": {"cell": {"a": 3.981, "b": 12.082, "c": 5.595}, "sites": [["In", "2g", 0, 0.3412, 0], ["Ga", "1a", 0, 0, 0.0314], ["Ga", "2h", 0.5, 0.1656, 0.5267], ["As", "1c", 0.5, 0, 0.7796], ["As", "2g", 0, 0.1656, 0.2763], ["S", "1b", 0, 0.5, 0.2558], ["S", "2h", 0.5, 0.3339, 0.7208]], "relaxed_in": "r²SCAN+rVV10", "starting_structure": "a calculated one, made by putting other elements into a structure from the Materials Project or the Crystallography Open Database and relaxing it with the learned potential PET-OMat"}, "values": {"net_doping_per_cm3": [1e+18, 1e+19, 1e+20, 1e+21], "seebeck_coefficient_microvolt_per_K": {"300 K": [563, 367, 191, 51], "600 K": [661, 463, 269, 88], "900 K": [701, 505, 308, 118]}, "seebeck_coefficient_with_scattering_by_density_of_states_microvolt_per_K": {"300 K": [478, 284, 124, 55], "600 K": [606, 409, 224, 84], "900 K": [554, 470, 278, 105]}, "seebeck_coefficient_by_axis_microvolt_per_K": {"a": {"300 K": [562, 366, 190, 52], "600 K": [661, 463, 269, 85], "900 K": [699, 502, 305, 111]}, "b": {"300 K": [500, 303, 125, 76], "600 K": [640, 443, 262, 196], "900 K": [716, 601, 415, 281]}, "c": {"300 K": [581, 384, 201, 45], "600 K": [666, 468, 273, 101], "900 K": [712, 521, 325, 149]}}, "conductivity_over_relaxation_time_1e18_per_ohm_m_s": {"300 K": [0.029, 0.29, 2.6, 20], "600 K": [0.023, 0.23, 2.3, 19], "900 K": [0.021, 0.21, 2.0, 18]}, "conductivity_over_relaxation_time_by_axis_1e18_per_ohm_m_s": {"a": {"300 K": [0.077, 0.76, 6.8, 54], "600 K": [0.061, 0.61, 5.9, 50], "900 K": [0.054, 0.54, 5.3, 45]}, "b": {"300 K": [0.0012, 0.011, 0.079, 0.29], "600 K": [0.0006, 0.006, 0.054, 0.45], "900 K": [0.00066, 0.0063, 0.062, 0.77]}, "c": {"300 K": [0.0092, 0.092, 0.88, 6.6], "600 K": [0.008, 0.08, 0.78, 6.6], "900 K": [0.0074, 0.074, 0.73, 6.8]}}, "undoped_seebeck_coefficient_microvolt_per_K": {"900 K": -555}, "undoped_seebeck_coefficient_with_scattering_by_density_of_states_microvolt_per_K": {"900 K": -683}, "undoped_seebeck_coefficient_by_axis_microvolt_per_K": {"a": {"900 K": -360}, "b": {"900 K": -748}, "c": {"900 K": -675}}, "undoped_conductivity_over_relaxation_time_1e18_per_ohm_m_s": {"900 K": 0.0026}, "undoped_conductivity_over_relaxation_time_by_axis_1e18_per_ohm_m_s": {"a": {"900 K": 0.0034}, "b": {"900 K": 0.0021}, "c": {"900 K": 0.0022}}, "undoped_carriers_of_each_sign_per_cm3": {"900 K": 1.4e+16}, "fermi_level_below_the_valence_band_top_eV": {"300 K": [-0.1, -0.04, 0.03, 0.17], "600 K": [-0.27, -0.15, -0.03, 0.16], "900 K": [-0.46, -0.28, -0.1, 0.14]}, "conductivity_mass_in_electron_masses": {"300 K": [0.97, 0.98, 1.1, 1.4], "600 K": [1.2, 1.2, 1.2, 1.5], "900 K": [1.4, 1.4, 1.4, 1.6]}, "seebeck_mass_in_electron_masses": {"300 K": [1.7, 1.7, 1.9, 1.7], "600 K": [1.8, 1.8, 1.8, 1.5], "900 K": [1.7, 1.7, 1.7, 1.5]}, "highest_power_factor_over_relaxation_time_1e10_W_per_m_K2_s": {"300 K": 11, "600 K": 21, "900 K": 29}, "doping_at_that_power_factor_per_cm3": {"300 K": 3e+20, "600 K": 4e+20, "900 K": 5e+20}, "seebeck_coefficient_at_that_power_factor_microvolt_per_K": {"300 K": 133, "600 K": 168, "900 K": 177}, "gap_of_these_bands_eV": 1.28}, "ground_state": {"method": "r²SCAN+rVV10", "program": "dft", "energy_above_hull_meV_per_atom": 35, "magnetic_order": "none"}, "notes_on_the_results": {"notes": ["The bands have a gap of 1.28 eV, against a gap of 1.29 eV without spin–orbit coupling.", "The sums count the calculated bands' states within 1.2 eV of the band edges, with BoltzTraP2's limit on the Fermi function's argument (fd._FD_XMAX) set to 60. For the second set, our script finds the mean squared velocity at each energy in bins of 0.005 meV, on up to eight randomly shifted k-meshes.", "BoltzTraP2 interpolated the bands from 589 k-points that symmetry leaves distinct, and misses further points near the edges by about 1 meV. The crystal's lattice planes lie up to 12.1 Å apart, so each k-point near a band edge was put on a line of 16 across the zone, at right angles to those planes. As a check, the sums were repeated with lines of half as many, and with a Fourier series that is smoother from one line to the next, each time with other random shifts. That changes the given tables of Seebeck coefficients and conductivities by 4% or less, with a coefficient's size taken as at least 86 μV/K and at most 500.", "At 900 K and light doping, the undoped crystal's own electrons and holes shrink the second set's values. Those values then hang on the gap.", "The undoped values hang on the gap, and the coefficient above all on the assumption that electrons and holes have the same relaxation time. At 900 K they hold only for a perfect crystal, since a real one's defects can outnumber so few carriers. At 300 and 600 K so few carriers cross the gap that they aren't given.", "The values without an axis are for grains of all orientations side by side. It can conduct under 5% as well along b as it does at best, so the coefficient there is of little use, and a few carriers of the other sign can set it."]}, "run_times": {"this_property": ["r²SCAN single point, 2 runs (11 atoms): 9 s (32 k-points) and 29 s (140 k-points) on 4 vCPUs (AMD EPYC).", "r²SCAN single point with band energies (11 atoms, 32 k-points, bands at 80 k-points): 11 s on 16 vCPUs (AMD EPYC).", "r²SCAN single point with band energies (11 atoms, 32 k-points, bands at 11 k-points): 15 s on 4 vCPUs (AMD EPYC).", "r²SCAN+SOC single point with band energies, 4 runs (11 atoms, 32 k-points): from 58 s (bands at 71 k-points) to 2.6 min (bands at 85 k-points) on 16 vCPUs (Intel Xeon), summing to 5.8 min.", "r²SCAN+SOC single point with band energies, 2 runs (11 atoms, 32 k-points): 2.3 min (bands at 177 k-points) and 14 min (bands at 176 k-points) on 16 vCPUs (Intel Xeon).", "BoltzTraP2, band interpolation and Boltzmann transport, 3 runs (11 atoms, 16 bands): from 33 s (364 irreducible k-points) to 36 s (589 irreducible k-points) on 4 vCPUs (AMD EPYC), summing to 1.7 min.", "Together these used 6.0 vCPU-hours."]}}